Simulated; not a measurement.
{"formula": "SrCaIrGa", "space_group": "R3m", "property": "one free layer's structure and bands, and the energy to peel it off the crystal", "method": {"name": "r²SCAN+rVV10", "program": "dft", "known_error": "In our tests its exfoliation energies lay within the wide scatter of measurements for three crystals and 35% under the one measurement for a fourth, and of gapless layers only graphene has been compared, whose work function it put 0.3 eV too low."}, "notes": ["The layer is polar, so its work functions are for its lower face and then its upper one, by the heights in its structure.", "The layer's values leave out spin–orbit coupling.", "The layer was relaxed with about 14 Å of vacuum between its images, keeping its symmetry, and wasn't tested for distortions or unstable vibrations. Its cell is converged to about 0.3% by its stress, with any steps made between relaxations in fixed cells.", "The space group and the ground state are the bulk crystal's, as are the sizes of the errors in the later notes, though their warnings about the method hold for the layer too."], "caution": "Some of these results are doubtful; see the notes after them.", "structure": {"free_layer": {"layer_group_in_its_standard_setting": "p3m1", "cell": {"a": 4.309, "b": 4.309, "gamma": 120.0}, "columns": ["element", "x", "y", "height_Å"], "atoms": [["Sr", 0.0, 0.0, -1.881], ["Ca", 0.0, 0.0, 1.881], ["Ir", 0.3333, 0.6667, 0.125], ["Ga", 0.6667, 0.3333, 0.143]], "relaxed_in": "r²SCAN+rVV10"}, "bulk_crystal": {"cell": {"a": 4.262, "c": 23.01}, "sites": [["Sr", "3a", 0, 0, 0], ["Ca", "3a", 0, 0, 0.1719], ["Ir", "3a", 0, 0, 0.4244], ["Ga", "3a", 0, 0, 0.7586]], "relaxed_in": "r²SCAN+rVV10", "starting_structure": "a calculated one from the Alexandria database"}}, "values": {"exfoliation_energy_meV_per_Å2": 40.8, "exfoliation_energy_meV_per_atom": 160, "layer_band_gap_eV": 0.0, "layer_states_at_fermi_level_per_eV_per_atom": 0.58, "layer_work_function_eV": [2.93, 2.67], "layer_step_in_vacuum_level_eV": 0.26, "layer_magnetic_order": "none", "layer_thickness_between_outermost_nuclei_Å": 3.76, "layer_strain_when_freed_percent": 1.1, "layer_spacing_in_the_crystal_Å": 7.67, "shortest_contact_between_layers_Å": 4.46}, "ground_state": {"method": "r²SCAN+rVV10", "program": "dft", "energy_above_hull_meV_per_atom": 43, "magnetic_order": "none"}, "notes_on_the_results": {"notes": ["Those differ slightly, which adds to the error of any difference between the runs, and can by itself fail a check.", "The shortest contact between the crystal's layers is Sr–Ca, which may be partly a chemical bond, unlike those in the van der Waals crystals of our tests."]}, "run_times": {"this_property": ["r²SCAN+rVV10 single point, 3 runs (4 atoms, 1,521 k-points): 36 to 39 s each on 4 vCPUs (AMD EPYC), summing to 1.9 min.", "r²SCAN+rVV10 single point (4 atoms, 1,521 k-points): 29 s on 16 vCPUs (AMD EPYC).", "r²SCAN+rVV10 single point, 4 runs (4 atoms, 169 k-points, cell with vacuum): from 14 s to 75 s (spin-polarised) on 4 vCPUs (AMD EPYC), summing to 2.9 min.", "r²SCAN+rVV10 relaxation in a fixed cell, 3 runs (4 atoms, 169 k-points, cell with vacuum): from 40 s (3 steps) to 49 s (4 steps) on 4 vCPUs (AMD EPYC), summing to 2.3 min.", "r²SCAN+rVV10 single point with band energies (4 atoms, 169 k-points, bands at 111 k-points, cell with vacuum): 34 s on 4 vCPUs (AMD EPYC).", "Together these used 38 vCPU-minutes."]}}